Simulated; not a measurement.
{"formula": "Y6NiSe5", "space_group": "C2/m", "property": "plasma frequency and Fermi velocity", "method": {"name": "r²SCAN", "program": "The DFT code and BoltzTraP2 26.3.1", "known_error": "In our tests on 28 metals, its plasma frequencies missed the measured ones by 13% in the median and were mostly too high, most of all in the magnets Fe and FeSn, at 1.7 and 2.6 times the measured."}, "notes": ["BoltzTraP2 interpolated the bands from 1568 irreducible k-points. The sums over the Fermi surface are at 300 K, without spin–orbit coupling. The plasma frequency is Drude's, unscreened. All electrons are taken to have one mean free path λ, which isn't calculated. Correlations that make electrons heavier are left out."], "caution": "Some of these results are doubtful; see the notes after them.", "values": {"plasma_frequency_eV": 1.44, "rms_fermi_velocity_1e5_m_per_s": 2.63, "resistivity_times_mean_free_path_1e-16_ohm_m2": 67.2, "lowest_plasma_frequency_eV": 1.28, "highest_plasma_frequency_eV": 1.6, "resistivity_times_mean_free_path_along_best_axis_1e-16_ohm_m2": 53.3, "resistivity_times_mean_free_path_along_worst_axis_1e-16_ohm_m2": 86.6}, "structure": {"cell": {"a": 7.091, "b": 12.255, "c": 7.069, "beta": 109.63}, "sites": [["Y", "4i", 0.2298, 0, 0.7636], ["Y", "8j", 0.2304, 0.154, 0.2324], ["Ni", "2a", 0, 0, 0], ["Se", "2d", 0, 0.5, 0.5], ["Se", "4g", 0, 0.3344, 0], ["Se", "4h", 0, 0.1767, 0.5]], "relaxed_in": "r²SCAN", "starting_structure": "a calculated one from the Alexandria database"}, "ground_state": {"method": "r²SCAN", "program": "dft", "energy_above_hull_meV_per_atom": 0, "magnetic_order": "none"}, "notes_on_the_results": {"notes": ["The plasma frequency is 1.60 eV at 13° from [101], 1.43 along b and 1.28 at 14° from [10−1], with a root mean square of 1.44. On their own k-mesh, these sums have 0.28 states per eV and atom at the Fermi level.", "The resistivity times λ is 53.3 × 10⁻¹⁶ Ω m² at 8° from [101], 69.9 along b and 86.6 at 8° from [10−1], with a harmonic mean of 67.2.", "In this method it has few carriers, whose number rests on a slight overlap of the bands, so these figures are only rough."]}, "run_times": {"this_property": ["r²SCAN single point with band energies, 7 runs (12 atoms, 180 k-points): from 15 s (bands at 88 k-points) to 78 s (bands at 1,568 k-points) on 16 vCPUs (AMD EPYC), summing to 4.4 min.", "BoltzTraP2, band interpolation and Boltzmann transport, 4 runs (12 atoms, 6 bands): from 2 s (88 irreducible k-points) to 10 s (1,568 irreducible k-points) on 4 vCPUs (AMD EPYC), summing to 17 s.", "Together these used 72 vCPU-minutes."]}}